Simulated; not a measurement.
{"formula": "Ca2Ti6O11N2", "space_group": "Cm", "property": "effective masses", "method": {"name": "r²SCAN without spin–orbit coupling or phonons, as the bare bands' conductivity masses, averaged over each edge's carriers at 300 K", "program": "The DFT code and BoltzTraP2 26.3.1", "known_error": "In our tests against HSE06 with spin–orbit coupling, r²SCAN's mean masses were 8% off for the electrons of 12 semiconductors and 13% off for the holes of nine, which were mostly too light."}, "notes": ["A carrier's mass is the harmonic mean over directions.", "The distance to the next band is the least at one k-point, among the states within 0.1 eV of the edge.", "Values are capped at 50 mₑ. A heavier mass is only rough, and the interpolation's noise can make it far too light.", "Coordinates of k are in the reciprocal axes of the conventional cell.", "The remaining notes are on the crystal's structure and ground state.", "The gap in r²SCAN is typically 20 to 30% too narrow, by our tests."], "caution": "The crystal's structure or ground state is in some doubt; see the notes after the results.", "structure": {"cell": {"a": 14.661, "b": 3.775, "c": 9.388, "beta": 100.9}, "sites": [["Ca", "2a", 0, 0, 0], ["Ca", "2a", 0.0892, 0, 0.5492], ["Ti", "2a", 0.3126, 0, 0.0706], ["Ti", "2a", 0.3659, 0, 0.4014], ["Ti", "2a", 0.4115, 0, 0.7241], ["Ti", "2a", 0.66, 0, 0.8961], ["Ti", "2a", 0.6923, 0, 0.2547], ["Ti", "2a", 0.7743, 0, 0.5946], ["O", "2a", 0.1782, 0, 0.9318], ["O", "2a", 0.232, 0, 0.2485], ["O", "2a", 0.3848, 0, 0.939], ["O", "2a", 0.4098, 0, 0.2272], ["O", "2a", 0.4727, 0, 0.5437], ["O", "2a", 0.5361, 0, 0.8368], ["O", "2a", 0.5957, 0, 0.1082], ["O", "2a", 0.6475, 0, 0.4215], ["O", "2a", 0.6784, 0, 0.7071], ["O", "2a", 0.7762, 0, 0.0663], ["O", "2a", 0.8329, 0, 0.3979], ["N", "2a", 0.2917, 0, 0.5701], ["N", "2a", 0.8865, 0, 0.7345]], "relaxed_in": "r²SCAN", "starting_structure": "a calculated one from the Alexandria database"}, "values": {"electron_mass_mₑ": 1.5, "electron_masses_by_direction_mₑ": {"along b": 0.62, "along a": 2.9, "normal to the ab plane": 42}, "electron_density_of_states_mass_mₑ": 2.6, "effective_density_of_conduction_states_at_300_K_per_cm3": 1e+20, "conduction_bottom_at": "Γ", "distance_to_the_next_conduction_band_eV": 0.28, "hole_mass_mₑ": 1.1, "hole_masses_by_direction_mₑ": {"along b": 0.42, "along c": 3.4, "normal to the bc plane": "over 50"}, "hole_density_of_states_mass_mₑ": 5.0, "effective_density_of_valence_states_at_300_K_per_cm3": 2.8e+20, "valence_top_at": "near k = (0.02, 0.16, −0.5)", "distance_to_the_next_valence_band_eV": 0.35}, "ground_state": {"method": "r²SCAN", "program": "dft", "energy_above_hull_meV_per_atom": 69, "magnetic_order": "none"}, "notes_on_the_results": {"notes": ["Holes, whose edge lies at a point near k = (0.02, 0.16, −0.5): 0.42 mₑ along b, 3.39 along c and 180 normal to the bc plane, with a harmonic mean of 1.12. Their density-of-states mass, with all bands and valleys, is 4.98 mₑ. At the edge's own wavevector, the next band lies 0.53 eV lower. Among the states within 0.1 eV of the edge, that vertical distance falls to about 0.35 eV.", "The remaining notes are on the crystal's structure and ground state.", "Learned potentials relaxed some other structures of this formula and put them higher, and DFT didn't calculate them, so one may still be lower."]}, "run_times": {"this_property": ["r²SCAN single point with band energies, 5 runs (21 atoms, 48 k-points): from 18 s (bands at 69 k-points) to 41 s (bands at 284 k-points) on 16 vCPUs (AMD EPYC), summing to 2.8 min.", "r²SCAN single point with band energies (21 atoms, 48 k-points, bands at 1 k-point): 20 s on 4 vCPUs (AMD EPYC).", "BoltzTraP2, band interpolation and Boltzmann transport (21 atoms, 4 bands, 575 irreducible k-points): 6 s on 4 vCPUs (AMD EPYC).", "Together these used 47 vCPU-minutes."]}}